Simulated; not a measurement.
{"formula": "LaCu2Sb2O4Te2", "space_group": "I4/mmm", "property": "plasma frequency and Fermi velocity", "method": {"name": "r²SCAN+rVV10", "program": "The DFT code and BoltzTraP2 26.3.1", "known_error": "In our tests on 28 metals, its plasma frequencies missed the measured ones by 13% in the median and were mostly too high, most of all in the magnets Fe and FeSn, at 1.7 and 2.6 times the measured."}, "notes": ["BoltzTraP2 interpolated the bands from 273 irreducible k-points. The sums over the Fermi surface are at 300 K, without spin–orbit coupling. The plasma frequency is Drude's, unscreened. All electrons are taken to have one mean free path λ, which isn't calculated. Correlations that make electrons heavier are left out."], "structure": {"cell": {"a": 3.892, "c": 26.271}, "sites": [["La", "2a", 0, 0, 0], ["Cu", "4d", 0, 0.5, 0.25], ["Sb", "4e", 0, 0, 0.4041], ["O", "8g", 0, 0.5, 0.0586], ["Te", "4e", 0, 0, 0.1848]], "relaxed_in": "r²SCAN+rVV10", "starting_structure": "a calculated one from the Alexandria database"}, "values": {"plasma_frequency_eV": 2.72, "rms_fermi_velocity_1e5_m_per_s": 5.23, "resistivity_times_mean_free_path_1e-16_ohm_m2": 37.4, "lowest_plasma_frequency_eV": 0.69, "highest_plasma_frequency_eV": 3.29, "resistivity_times_mean_free_path_along_best_axis_1e-16_ohm_m2": 25.8, "resistivity_times_mean_free_path_along_worst_axis_1e-16_ohm_m2": 344}, "ground_state": {"method": "r²SCAN+rVV10", "program": "dft", "energy_above_hull_meV_per_atom": 46, "magnetic_order": "none"}, "notes_on_the_results": {"notes": ["The plasma frequency is 3.29 eV in the ab plane and 0.69 along c, with a root mean square of 2.72. On their own k-mesh, these sums have 0.19 states per eV and atom at the Fermi level.", "The resistivity times λ is 25.8 × 10⁻¹⁶ Ω m² in the ab plane and 344 along c, with a harmonic mean of 37.4."]}, "run_times": {"this_property": ["r²SCAN+rVV10 single point with band energies, 5 runs (11 atoms, 200 k-points): from 7 s (bands at 51 k-points) to 23 s (bands at 320 k-points) on 16 vCPUs (AMD EPYC), summing to 75 s.", "BoltzTraP2, band interpolation and Boltzmann transport, 3 runs (11 atoms, 3 bands): from 3 s (51 irreducible k-points) to 3 s (273 irreducible k-points) on 4 vCPUs (AMD EPYC), summing to 9 s.", "Together these used 21 vCPU-minutes."]}}